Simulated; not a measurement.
{"formula": "Sr2Pt3AuGa4", "space_group": "P-4m2", "property": "relaxed structure and formation energy", "method": {"name": "r²SCAN", "program": "our DFT code", "known_error": "On alloys and other crystals with few anions or none in our tests, it missed measured formation enthalpies by 0.05 eV per atom and volumes by 1.5% on average. Its competing phases and elements may have used any of our builds. Put on one zero, their energies agreed within 0.13 meV per atom in nine of ten, but about one magnetic run in fifty ended in another state."}, "notes": ["A learned potential took the relaxation's first steps, and DFT finished it. No distortion of lower symmetry was looked for, except any that an order of spins or orbitals brings, so the crystal may be unstable against one.", "The values with spin–orbit coupling rest on a further run, with no atom moved. All the others leave it out. In our tests on six compounds, our DFT code and VASP differed by 0.01 eV per atom on average in the coupling's effect on the formation energy.", "The hull is built from a list of measured and predicted phases of these elements, in the same method. Most of those were relaxed by a learned potential and then loosely by DFT, which in a few left the potential's cell as it was.", "In our tests the cohesive energies of 22 transition metals missed by 0.4 eV per atom on average, and a compound carries its elements' errors in proportion.", "The states at the Fermi level are averaged over about 0.1 eV.", "A label such as Pt1 counts that element's sites, in the structure's order.", "The formation energy is relative to fcc Sr (ferromagnetic in r²SCAN, unlike the real metal; the moments lower that metal by about 8 meV per Sr atom), fcc Pt, fcc Au and α-Ga.", "Our list of phases has no other structure of this formula, so none was compared."], "structure": {"cell": {"a": 4.476, "c": 10.086}, "sites": [["Sr", "2g", 0, 0.5, 0.2494], ["Pt", "1a", 0, 0, 0], ["Pt", "2g", 0, 0.5, 0.6243], ["Au", "1b", 0.5, 0.5, 0], ["Ga", "1c", 0.5, 0.5, 0.5], ["Ga", "1d", 0, 0, 0.5], ["Ga", "2g", 0, 0.5, 0.8729]], "relaxed_in": "r²SCAN", "before_relaxation": {"source": "a calculated one from the Alexandria database", "space_group": "P-4m2", "cell": {"a": 4.546, "c": 10.073}, "sites": [["Sr", "2g", 0, 0.5, 0.2482], ["Pt", "1a", 0, 0, 0], ["Pt", "2g", 0, 0.5, 0.6227], ["Au", "1b", 0.5, 0.5, 0], ["Ga", "1c", 0.5, 0.5, 0.5], ["Ga", "1d", 0, 0, 0.5], ["Ga", "2g", 0, 0.5, 0.8732]]}}, "values": {"formation_energy_eV_per_atom": -0.86, "energy_above_hull_meV_per_atom": 8, "cohesive_energy_eV_per_atom": 4.4, "band_gap_eV": 0.0, "states_at_fermi_level_per_eV_per_atom": 0.46, "unenhanced_sommerfeld_coefficient_mJ_per_K2_per_mol_of_atoms": 1.09, "density_g_per_cm3": 10.16, "volume_Å3_per_atom": 20.21, "magnetic_order": "none", "formation_energy_with_spin_orbit_eV_per_atom": -0.843, "band_gap_with_spin_orbit_eV": 0.0, "states_at_fermi_level_with_spin_orbit_per_eV_per_atom": 0.48, "dimensions_of_bonding": 3, "is_polar": false, "nearest_neighbours_Å": {"Pt–Ga": 2.51, "Au–Ga": 2.58, "Sr–Pt": 3.37}, "neighbours": {"Sr": "6 Pt (2 at 3.37 and 4 at 3.41 Å), 2 Au at 3.37 Å and 8 Ga (4 at 3.38 and 4 at 3.40 Å)", "Pt1": "4 Ga at 2.58 Å, 4 Au at 3.17 Å and 4 Sr at 3.37 Å [distorted cuboctahedron]", "Pt2": "5 Ga (1 at 2.51 and 4 at 2.57 Å) and 4 Sr at 3.41 Å", "Au": "4 Ga at 2.58 Å, 4 Pt at 3.17 Å and 4 Sr at 3.37 Å [distorted cuboctahedron]", "Ga1 and Ga2": "4 Pt at 2.57 Å, 4 Ga at 3.17 Å and 4 Sr at 3.38 Å", "Ga3": "3 Pt (1 at 2.51 and 2 at 2.58 Å), 2 Au at 2.58 Å and 4 Sr at 3.40 Å"}, "lowest_mixture_of_other_formulas": [{"formula": "SrPt2Ga2", "space_group": "P4/nmm", "share_of_atoms": 0.5, "formation_energy_eV_per_atom": -0.935, "structure_is_from": "Alexandria"}, {"formula": "SrPtAuGa2", "space_group": "P4/nmm", "share_of_atoms": 0.5, "formation_energy_eV_per_atom": -0.801, "structure_is_from": "OQMD"}], "energy_above_that_mixture_meV_per_atom": 8}, "notes_on_the_results": {"notes": ["The relaxed crystal is itself among the listed phases, one from Alexandria.", "No lower state came from starting with parallel or opposed spins."]}, "run_times": {"relaxation_and_ground_state": ["The learned potential PET-MAD, first guess at the structure, which DFT may not use (10 atoms): 13 s on 4 vCPUs (Intel Xeon).", "Our DFT code, r²SCAN single point, 9 runs (10 atoms): from 12 s (75 k-points, spin-polarised) to 30 s (192 k-points, spin-polarised, light settings) on 4 vCPUs (AMD EPYC), summing to 3.1 min.", "Our DFT code, r²SCAN single point, 3 runs (20 atoms, spin-polarised, light settings): from 19 s (98 k-points) to 28 s (96 k-points) on 16 vCPUs (AMD EPYC), summing to 67 s.", "Our DFT code, r²SCAN relaxation, 2 runs (10 atoms): 11 s (196 k-points, 4 steps) and 21 s (432 k-points, 5 steps) on 16 vCPUs (AMD EPYC).", "Our DFT code, r²SCAN single point with band energies (10 atoms, 256 k-points, bands at 115 k-points): 16 s on 16 vCPUs (AMD EPYC).", "Our DFT code, r²SCAN single point with density of states (10 atoms, 147 k-points, 1,176-point k-mesh for the density of states): 14 s on 16 vCPUs (AMD EPYC).", "Our DFT code, r²SCAN+SOC single point with density of states (10 atoms, 147 k-points, 1,176-point k-mesh for the density of states): 42 s on 16 vCPUs (AMD EPYC).", "Together these used 59 vCPU-minutes."]}}